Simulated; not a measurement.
{"series": "Responses to fields and strains: ZnO with n Ca on cation sites, in a cell of 48 formula units, as a film at -2% strain", "what_changes": "the number n", "about": "These values are gathered from the members' own records, and the series may have further members that aren't given here. A pair of members is compared in the methods that have both. The methods disagree on it if two put it in opposite orders, each by more than any stated margin, and it's otherwise too close to tell if one is within that margin. Signs are counted likewise. A percentage is null where the mean size is within the margin. Agreement between methods doesn't show that they're right.", "quantities": [{"quantity": "the wurtzite phase's static permittivity along c", "methods_and_checks": ["DFT, for one domain at 0 K, from structures that the learned potential PET-MAD proposed. Each functional has its own relaxations. Against measurements, the static permittivity of stress-free cells in r²SCAN+rVV10 had errors of +12 to +18% (2 values) in ZnO and its alloys."], "members": [{"member": "n = 0 (Zn48O48)", "r²SCAN+rVV10": 9.11, "r²SCAN": 9.23, "PBEsol": 10.45, "LDA": 9.73}, {"member": "n = 4 (Zn44Ca4O48)", "r²SCAN+rVV10": 9.08, "r²SCAN": 9.21, "PBEsol": 10.15, "LDA": 9.5}, {"member": "n = 12 (Zn36Ca12O48)", "r²SCAN+rVV10": 9.4, "r²SCAN": 9.44, "PBEsol": 10.04, "LDA": 9.57}], "agreement": {"margin": 0.05, "all methods": {"on_each_member's_sign": {"agree": 3, "disagree": 0}, "on_each_pair's_order": {"agree": 0, "disagree": 2, "too_close_to_tell": 1}}, "r²SCAN against r²SCAN+rVV10": {"on_each_member's_sign": {"agree": 3, "disagree": 0}, "on_each_pair's_order": {"agree": 2, "disagree": 0, "too_close_to_tell": 1}, "mean_difference": 0.0967, "mean_absolute_difference_as_percent_of_the_mean_size": 1.1, "mean_absolute_difference_in_changes_between_members_as_percent_of_their_mean_size": 28.1}, "PBEsol against r²SCAN+rVV10": {"on_each_member's_sign": {"agree": 3, "disagree": 0}, "on_each_pair's_order": {"agree": 0, "disagree": 2, "too_close_to_tell": 1}, "mean_difference": 1.02, "mean_absolute_difference_as_percent_of_the_mean_size": 11.1, "mean_absolute_difference_in_changes_between_members_as_percent_of_their_mean_size": 218.8}, "LDA against r²SCAN+rVV10": {"on_each_member's_sign": {"agree": 3, "disagree": 0}, "on_each_pair's_order": {"agree": 1, "disagree": 1, "too_close_to_tell": 1}, "mean_difference": 0.403, "mean_absolute_difference_as_percent_of_the_mean_size": 4.4, "mean_absolute_difference_in_changes_between_members_as_percent_of_their_mean_size": 140.6}}}, {"quantity": "the wurtzite phase's e33, in C/m²", "methods_and_checks": ["DFT, for one domain at 0 K, from structures that the learned potential PET-MAD proposed. Each functional has its own relaxations. Against measurements, the constants e of stress-free cells in r²SCAN+rVV10 had errors of +9 to +43% (3 values) in ZnO and its alloys."], "members": [{"member": "n = 0 (Zn48O48)", "r²SCAN+rVV10": 1.1, "r²SCAN": 1.04, "PBEsol": 1.03, "LDA": 1.11}, {"member": "n = 4 (Zn44Ca4O48)", "r²SCAN+rVV10": 1.17, "r²SCAN": 1.1, "PBEsol": 1.06, "LDA": 1.14}, {"member": "n = 12 (Zn36Ca12O48)", "r²SCAN+rVV10": 1.46, "r²SCAN": 1.35, "PBEsol": 1.26, "LDA": 1.39}], "agreement": {"margin": 0.015, "all methods": {"on_each_member's_sign": {"agree": 3, "disagree": 0}, "on_each_pair's_order": {"agree": 3, "disagree": 0}}, "r²SCAN against r²SCAN+rVV10": {"on_each_member's_sign": {"agree": 3, "disagree": 0}, "on_each_pair's_order": {"agree": 3, "disagree": 0}, "mean_difference": -0.08, "mean_absolute_difference_as_percent_of_the_mean_size": 6.4, "mean_absolute_difference_in_changes_between_members_as_percent_of_their_mean_size": 13.9}, "PBEsol against r²SCAN+rVV10": {"on_each_member's_sign": {"agree": 3, "disagree": 0}, "on_each_pair's_order": {"agree": 3, "disagree": 0}, "mean_difference": -0.127, "mean_absolute_difference_as_percent_of_the_mean_size": 10.2, "mean_absolute_difference_in_changes_between_members_as_percent_of_their_mean_size": 36.1}, "LDA against r²SCAN+rVV10": {"on_each_member's_sign": {"agree": 3, "disagree": 0}, "on_each_pair's_order": {"agree": 3, "disagree": 0}, "mean_difference": -0.03, "mean_absolute_difference_as_percent_of_the_mean_size": 2.9, "mean_absolute_difference_in_changes_between_members_as_percent_of_their_mean_size": 22.2}}}, {"quantity": "the wurtzite phase's d33 with its plane clamped, in pm/V", "methods_and_checks": ["DFT, for one domain at 0 K, from structures that the learned potential PET-MAD proposed. Each functional has its own relaxations. Against measurements, the constants d of stress-free cells in r²SCAN+rVV10 had errors of +71 to +122% (2 values) in ZnO and its alloys."], "members": [{"member": "n = 0 (Zn48O48)", "r²SCAN+rVV10": 4.12, "r²SCAN": 3.96, "PBEsol": 4.02, "LDA": 3.91}, {"member": "n = 4 (Zn44Ca4O48)", "r²SCAN+rVV10": 5.09, "r²SCAN": 4.85, "PBEsol": 4.71, "LDA": 4.63}, {"member": "n = 12 (Zn36Ca12O48)", "r²SCAN+rVV10": 8.97, "r²SCAN": 8.06, "PBEsol": 7.45, "LDA": 7.7}], "agreement": {"margin": 0.05, "all methods": {"on_each_member's_sign": {"agree": 3, "disagree": 0}, "on_each_pair's_order": {"agree": 3, "disagree": 0}}, "r²SCAN against r²SCAN+rVV10": {"on_each_member's_sign": {"agree": 3, "disagree": 0}, "on_each_pair's_order": {"agree": 3, "disagree": 0}, "mean_difference": -0.437, "mean_absolute_difference_as_percent_of_the_mean_size": 7.2, "mean_absolute_difference_in_changes_between_members_as_percent_of_their_mean_size": 15.5}, "PBEsol against r²SCAN+rVV10": {"on_each_member's_sign": {"agree": 3, "disagree": 0}, "on_each_pair's_order": {"agree": 3, "disagree": 0}, "mean_difference": -0.667, "mean_absolute_difference_as_percent_of_the_mean_size": 11.0, "mean_absolute_difference_in_changes_between_members_as_percent_of_their_mean_size": 29.3}, "LDA against r²SCAN+rVV10": {"on_each_member's_sign": {"agree": 3, "disagree": 0}, "on_each_pair's_order": {"agree": 3, "disagree": 0}, "mean_difference": -0.647, "mean_absolute_difference_as_percent_of_the_mean_size": 10.7, "mean_absolute_difference_in_changes_between_members_as_percent_of_their_mean_size": 21.9}}}, {"quantity": "the wurtzite phase's thickness coupling kt², in %", "methods_and_checks": ["DFT, for one domain at 0 K, from structures that the learned potential PET-MAD proposed. Each functional has its own relaxations. This quantity wasn't checked against measurements in ZnO."], "members": [{"member": "n = 0 (Zn48O48)", "r²SCAN+rVV10": 5.3, "r²SCAN": 4.8, "PBEsol": 4.3, "LDA": 4.8}, {"member": "n = 4 (Zn44Ca4O48)", "r²SCAN+rVV10": 6.9, "r²SCAN": 6.2, "PBEsol": 5.3, "LDA": 5.9}, {"member": "n = 12 (Zn36Ca12O48)", "r²SCAN+rVV10": 13.6, "r²SCAN": 11.5, "PBEsol": 9.6, "LDA": 11.2}], "agreement": {"margin": 0.15, "all methods": {"on_each_member's_sign": {"agree": 3, "disagree": 0}, "on_each_pair's_order": {"agree": 3, "disagree": 0}}, "r²SCAN against r²SCAN+rVV10": {"on_each_member's_sign": {"agree": 3, "disagree": 0}, "on_each_pair's_order": {"agree": 3, "disagree": 0}, "mean_difference": -1.1, "mean_absolute_difference_as_percent_of_the_mean_size": 12.8, "mean_absolute_difference_in_changes_between_members_as_percent_of_their_mean_size": 19.3}, "PBEsol against r²SCAN+rVV10": {"on_each_member's_sign": {"agree": 3, "disagree": 0}, "on_each_pair's_order": {"agree": 3, "disagree": 0}, "mean_difference": -2.2, "mean_absolute_difference_as_percent_of_the_mean_size": 25.6, "mean_absolute_difference_in_changes_between_members_as_percent_of_their_mean_size": 36.1}, "LDA against r²SCAN+rVV10": {"on_each_member's_sign": {"agree": 3, "disagree": 0}, "on_each_pair's_order": {"agree": 3, "disagree": 0}, "mean_difference": -1.3, "mean_absolute_difference_as_percent_of_the_mean_size": 15.1, "mean_absolute_difference_in_changes_between_members_as_percent_of_their_mean_size": 22.9}}}, {"quantity": "the wurtzite phase's C33, in GPa", "methods_and_checks": ["DFT, for one domain at 0 K, from structures that the learned potential PET-MAD proposed. Each functional has its own relaxations. Against measurements, the stiffness of stress-free cells in r²SCAN+rVV10 had errors of −19 to +14% (5 values) in ZnO and its alloys."], "members": [{"member": "n = 0 (Zn48O48)", "r²SCAN+rVV10": 267.0, "r²SCAN": 263.0, "PBEsol": 257.0, "LDA": 283.0}, {"member": "n = 4 (Zn44Ca4O48)", "r²SCAN+rVV10": 230.0, "r²SCAN": 228.0, "PBEsol": 225.0, "LDA": 247.0}, {"member": "n = 12 (Zn36Ca12O48)", "r²SCAN+rVV10": 163.0, "r²SCAN": 168.0, "PBEsol": 169.0, "LDA": 180.0}], "agreement": {"margin": 1.5, "all methods": {"on_each_member's_sign": {"agree": 3, "disagree": 0}, "on_each_pair's_order": {"agree": 3, "disagree": 0}}, "r²SCAN against r²SCAN+rVV10": {"on_each_member's_sign": {"agree": 3, "disagree": 0}, "on_each_pair's_order": {"agree": 3, "disagree": 0}, "mean_difference": -0.333, "mean_absolute_difference_as_percent_of_the_mean_size": 1.7, "mean_absolute_difference_in_changes_between_members_as_percent_of_their_mean_size": 8.7}, "PBEsol against r²SCAN+rVV10": {"on_each_member's_sign": {"agree": 3, "disagree": 0}, "on_each_pair's_order": {"agree": 3, "disagree": 0}, "mean_difference": -3.0, "mean_absolute_difference_as_percent_of_the_mean_size": 3.2, "mean_absolute_difference_in_changes_between_members_as_percent_of_their_mean_size": 15.4}, "LDA against r²SCAN+rVV10": {"on_each_member's_sign": {"agree": 3, "disagree": 0}, "on_each_pair's_order": {"agree": 3, "disagree": 0}, "mean_difference": 16.7, "mean_absolute_difference_as_percent_of_the_mean_size": 7.6, "mean_absolute_difference_in_changes_between_members_as_percent_of_their_mean_size": 1.0}}}]}